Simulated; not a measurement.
{"formula": "CaH2P2O7", "space_group": "C2/c", "property": "large polarons", "method": {"name": "r²SCAN, by Fröhlich's model and Feynman's solution of it, from the band masses, the Born charges and the vibrations at Γ", "program": "dft", "known_error": "In our tests on six simple semiconductors and halides, the electrons' coupling lay within 20% of the value that follows from measurements in five (listed by Devreese, arXiv:cond-mat/0004497) and was half of it in CuCl (whose measured phonon we took from memory), and holes, edges of d or f bands and compounds of Pb, Bi or Po weren't tested."}, "notes": ["Masses are in electron masses, at the polar phonons' energy from each band edge, and α is the Fröhlich coupling. The model leaves out short-range forces, which can trap a carrier whatever its α.", "Here k is in the reciprocal vectors of the cell that is given.", "The remaining notes are on the crystal's structure and ground state.", "The gap in r²SCAN is typically 20 to 30% too narrow, by our tests."], "caution": "Some of these results are doubtful; see the notes after them.", "values": {"electron_frohlich_coupling": 2.77, "electron_polaron_binding_meV": 195, "electron_polaron_mass_m_e": 0.93, "hole_frohlich_coupling": null, "hole_polaron_binding_meV": null, "hole_polaron_mass_m_e": null, "mean_longitudinal_polar_phonon_meV": 68}, "structure": {"cell": {"a": 7.355, "b": 8.094, "c": 9.81, "beta": 100.97}, "sites": [["Ca", "4a", 0, 0, 0], ["H", "8f", 0.2138, 0.293, 0.1509], ["P", "8f", 0.1643, 0.3849, 0.6907], ["O", "4e", 0, 0.5252, 0.25], ["O", "8f", 0.0918, 0.24, 0.6049], ["O", "8f", 0.1949, 0.1728, 0.174], ["O", "8f", 0.2433, 0.0206, 0.8755]], "relaxed_in": "r²SCAN", "starting_structure": "a calculated one from the Materials Project"}, "ground_state": {"method": "r²SCAN", "program": "dft", "energy_above_hull_meV_per_atom": 0, "magnetic_order": "none"}, "notes_on_the_results": {"notes": ["ε∞ is 2.41 and ε₀ is 5.93, and 1/ε∞ − 1/ε₀, as a mean over directions, is 0.246. The longitudinal polar modes that screen most lie between 21 and 166 meV. One mean stands for them only roughly.", "Electrons, at Γ: the conductivity mass is 0.53, and α uses ⟨√m⟩² = 0.53. Summed over the polar modes, α is 2.77, and with a mean phonon of 68 meV the length √(ħ/2mω) is 10.3 Å. The polaron is bound by 195 meV, and its mass is 0.93.", "Holes, at the zone-boundary point k = (0.5, 0.5, 0): the conductivity mass is 4.0, and α uses ⟨√m⟩² = 6.2. Summed over the polar modes, α is 9.46, and with a mean phonon of 67 meV the length √(ħ/2mω) is 3.0 Å. The polaron is bound by 826 meV, and its mass is 1900. With the band's anisotropy, the coupling is taken to add to the polaron's mass as α = 13.35 would in a round band. By direction and band, the masses run from about 1.8 to 33 or more, so one mass stands for them only roughly. The polaron's binding and mass are unsure, since so strongly coupled a carrier may well trap itself and hop, which a large polaron's model doesn't describe. None of these numbers for the holes counts as a value, since in r²SCAN another valley at Γ, or a flat stretch of the band, lies within 0.05 eV of their edge, and the model leaves that out."]}, "run_times": {"this_property": ["r²SCAN DFPT Γ-point phonons, permittivity and Born charges with their ground state (24 atoms, 30 k-points, further k-points of its own for the field's response): 35 s on 16 vCPUs (AMD EPYC).", "r²SCAN single point with band energies, 2 runs (24 atoms, 30 k-points): 13 s (bands at 105 k-points) and 20 s (bands at 189 k-points) on 16 vCPUs (AMD EPYC).", "r²SCAN single point with band energies, 2 runs (24 atoms, 30 k-points, bands at 5 k-points): 10 to 13 s each on 4 vCPUs (AMD EPYC).", "Together these used 20 vCPU-minutes."]}}